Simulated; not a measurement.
{"formula": "Rh3Zn2", "space_group": "P4/mmm", "property": "plasma frequency and Fermi velocity", "method": {"name": "r²SCAN", "program": "The DFT code and BoltzTraP2 26.3.1", "known_error": "In our tests on 28 metals, its plasma frequencies missed the measured ones by 13% in the median and were mostly too high, most of all in the magnets Fe and FeSn, at 1.7 and 2.6 times the measured."}, "notes": ["BoltzTraP2 interpolated the bands from 972 irreducible k-points. The sums over the Fermi surface are at 300 K, without spin–orbit coupling. The plasma frequency is Drude's, unscreened. All electrons are taken to have one mean free path λ, which isn't calculated. Correlations that make electrons heavier are left out."], "structure": {"cell": {"a": 2.91, "c": 15.835}, "sites": [["Rh", "1a", 0, 0, 0], ["Rh", "1d", 0.5, 0.5, 0.5], ["Rh", "2g", 0, 0, 0.1942], ["Rh", "2g", 0, 0, 0.3917], ["Zn", "2h", 0.5, 0.5, 0.0971], ["Zn", "2h", 0.5, 0.5, 0.2913]], "relaxed_in": "r²SCAN", "starting_structure": "a calculated one from the Alexandria database"}, "values": {"plasma_frequency_eV": 4.93, "rms_fermi_velocity_1e5_m_per_s": 4.69, "resistivity_times_mean_free_path_1e-16_ohm_m2": 10.3, "lowest_plasma_frequency_eV": 2.92, "highest_plasma_frequency_eV": 5.67, "resistivity_times_mean_free_path_along_best_axis_1e-16_ohm_m2": 7.71, "resistivity_times_mean_free_path_along_worst_axis_1e-16_ohm_m2": 32.7}, "ground_state": {"method": "r²SCAN", "program": "dft", "energy_above_hull_meV_per_atom": 51, "magnetic_order": "none"}, "notes_on_the_results": {"notes": ["The plasma frequency is 5.67 eV in the ab plane and 2.92 along c, with a root mean square of 4.93. On their own k-mesh, these sums have 0.57 states per eV and atom at the Fermi level.", "The resistivity times λ is 7.71 × 10⁻¹⁶ Ω m² in the ab plane and 32.7 along c, with a harmonic mean of 10.3."]}, "run_times": {"this_property": ["r²SCAN single point with band energies (10 atoms, 392 k-points, bands at 63 k-points): 21 s on 4 vCPUs (Intel Xeon).", "r²SCAN single point with band energies, 6 runs (10 atoms, 392 k-points): from 10 s (bands at 156 k-points) to 40 s (bands at 972 k-points) on 16 vCPUs, summing to 2.1 min.", "BoltzTraP2, band interpolation and Boltzmann transport, 4 runs (10 atoms, 14 bands): from 5 s (63 irreducible k-points) to 11 s (972 irreducible k-points) on 4 vCPUs (Intel Xeon), summing to 28 s.", "Together these used 37 vCPU-minutes."]}}